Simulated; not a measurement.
{"formula": "BaLaFeO4", "space_group": "Pnma", "property": "a calculation that gave no result", "of": {"calculation": "magnetocrystalline anisotropy", "settings": {"functional": "r2SCAN", "self-consistent": false}}, "method": {"name": "magnetocrystalline anisotropy, for the crystal as relaxed in r²SCAN+U (U = 2.5 eV on Fe)", "program": "dft"}, "notes": ["The remaining notes are on the crystal's structure and ground state.", "In our tests on oxides, the gap in r²SCAN with a U missed measured ones by 0.5 eV on average, and was about as often too wide as too narrow.", "r²SCAN+U can choose the wrong magnetic order, or give one to a crystal that really has none."], "structure": {"cell": {"a": 7.045, "b": 5.817, "c": 10.254}, "sites": [["Ba", "4c", 0.1713, 0.25, 0.4216], ["La", "4c", 0.002, 0.25, 0.7927], ["Fe", "4c", 0.1875, 0.25, 0.0744], ["O", "4a", 0, 0, 0], ["O", "4c", 0.3514, 0.25, 0.9303], ["O", "8d", 0.2235, 0.5135, 0.6929]], "relaxed_in": "r²SCAN+U (U = 2.5 eV on Fe)", "starting_structure": "a guess, made by putting other elements into another crystal's structure, and relaxing or resizing it with learned potentials"}, "ground_state": {"method": "r²SCAN+U", "program": "dft", "energy_above_hull_meV_per_atom": 2, "magnetic_order": "antiferromagnetic"}, "notes_on_the_results": {"notes": ["The anisotropy is not settled, since the spins' response to spin–orbit coupling comes out unstable. An unstable response may be the method's fault, or the calculated collinear order may be no minimum.", "The remaining notes are on the crystal's structure and ground state.", "The crystal's relaxation began in space group P2_12_12_1 with 28 atoms in the primitive cell, and ended within 0.03 Å of the higher symmetry of space group Pnma."]}, "run_times": {"this_calculation": ["r²SCAN single point with force-theorem magnetic anisotropy, stopped by an error, 3 runs (28 atoms, 24 k-points, spin-polarised): 1.7 to 3.5 min each on 16 vCPUs (AMD EPYC), summing to 6.9 min."]}}